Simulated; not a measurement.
{"formula": "MgIn2F4", "space_group": "C2/c", "property": "refractive index and optical absorption", "method": {"name": "r²SCAN by independent particles, moved to HSE06's gap, without excitons, local fields, phonons or spin–orbit coupling", "program": "dft", "known_error": "In our tests on 54 crystals with direct gaps over 1.2 eV, it missed the refractive index measured below the gap by 3% on average, while Abbe numbers were about a quarter too high, and absorption near the edge was often only half the measured."}, "notes": ["The onsets share the error of HSE06's gap. In our tests on 31 oxides and halides of Zn, Cd, Ga, In, Ge, Sn or Sb, HSE06's gap was nearly always narrower than the measured one, by 0.55 eV on average.", "Coordinates of k are in the reciprocal axes of the conventional cell.", "The remaining notes are on the crystal's structure and ground state.", "The gap of a halide in r²SCAN is typically 25 to 35% too narrow, by our tests."], "caution": "Some of these results are doubtful; see the notes after them.", "values": {"refractive_index_at_long_wavelengths": 2.15, "electronic_permittivity": 4.6, "refractive_index_at_589_nm": 2.43, "refractive_index_at_589_nm_by_polarisation": {"along b": 2.15, "at 42° from c": 2.25, "at 39° from a": 2.84}, "birefringence_at_long_wavelengths": 0.355, "birefringence_at_589_nm": 0.689, "abbe_number": null, "onset_of_direct_absorption_at_1_per_μm_eV": 2.3, "onset_above_band_gap_eV": 0.49, "onset_of_direct_absorption_at_10_per_μm_eV": 2.8, "direct_absorption_at_589_nm_per_μm": 0.14, "efficiency_of_an_ideal_solar_cell_0.5_μm_thick_by_direct_absorption_percent": 13.4}, "structure": {"cell": {"a": 10.373, "b": 8.504, "c": 5.287, "beta": 93.5}, "sites": [["Mg", "4e", 0, 0.0866, 0.25], ["In", "8f", 0.1584, 0.3557, 0.7373], ["F", "8f", 0.0975, 0.0869, 0.5864], ["F", "8f", 0.1333, 0.2325, 0.1263]], "relaxed_in": "r²SCAN", "starting_structure": "a calculated one from the Alexandria database"}, "ground_state": {"method": "r²SCAN", "program": "dft", "energy_above_hull_meV_per_atom": 63, "magnetic_order": "none"}, "notes_on_the_results": {"notes": ["Every transition is moved up by 0.35 eV, which makes the least direct gap 1.92 eV, as in HSE06. The band gap in HSE06 is 1.81 eV, and without phonons nothing is absorbed between the two.", "The transition across r²SCAN's least direct gap, at the zone-boundary point k = (1, 0, 0), is forbidden or nearly so: its Kane energy 2|p|²/m is under 0.01 eV. The first transition at that point whose mean Kane energy is 1 eV or more lies 0.93 eV higher.", "Direct absorption that is under 1 per μm, but can still matter in a thick piece, begins at the least direct gap of 1.92 eV.", "Some polarisation reaches 1 per μm at 2.22 eV, and at 2.69 eV all of them do, a spread of 0.48 eV. The first polarisation lies at 40° from a and the last along b, 90° apart.", "Up to 9 eV, the mean ε₂, smoothed, has peaks of 5.8 at 3.4 eV and 7.4 at 4.9 eV.", "Light of 589 nm lies above the direct gap, so the index there is the real part of a complex one, which we haven't tested and which can change fast with the wavelength. The mean index rises by 0.3288 from 656 to 486 nm, for an Abbe number of 4.4, which doesn't count, since the crystal absorbs at or near those wavelengths.", "Sunlight (AM1.5G) offers 19.5 mA/cm² above the band gap of 1.81 eV, of which a film 500 nm thick on a mirror, with no reflection at its front, absorbs 9.8 by direct transitions. With only the radiative loss of a perfect absorber with that gap, a film's efficiency would be 13.4%.", "The remaining notes are on the crystal's structure and ground state.", "The crystal's relaxation began in space group P-1 with 14 atoms in the primitive cell, and ended within 0.03 Å of the higher symmetry of space group C2/c."]}, "run_times": {"this_property": ["HSE06 single point with band energies (14 atoms, 48 k-points, bands at 6 k-points): 26 s on 16 vCPUs (AMD EPYC).", "r²SCAN single point with independent-particle optics, 2 runs (14 atoms, 80 k-points): 26 s (1 k-point for the optics, 22 empty bands) and 14 min (48 empty bands) on 4 vCPUs (AMD EPYC).", "Together these used 66 vCPU-minutes."]}}